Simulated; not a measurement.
{"formula": "Y2MgRu5B2", "space_group": "P4/mbm", "property": "Bader charges", "method": {"name": "r²SCAN, with Bader's analysis of the density", "program": "our DFT code", "known_error": "In our tests on over 100 crystals, our DFT code's and VASP's mean charges of an element differed by 0.01 e in the median, and by about 0.3 e at most, in perchlorates, where our DFT code's match a calculation with all the electrons."}, "notes": ["Sites are numbered by element in the order of the structure's list, and are given only where an element's atoms differ by 0.05 e or more.", "A Bader charge is not an oxidation state: in a salt it's usually smaller, and in an alloy it also counts how the atoms share the space.", "Our own script averages the atoms' charges, and gives any maximum of the density on a bond between two like atoms of a non-metal or metalloid to those atoms.", "Electrons between the atoms, as in an electride, count as an atom's unless the density has a maximum there."], "values": {"mean_charges_e": {"Y": 1.62, "Mg": 1.54, "Ru": -0.82, "B": -0.35}, "charges_of_unlike_sites_e": {"Ru1": -0.38, "Ru2": -0.92}, "mean_basin_volumes_Å3": {"Y": 13.1, "Mg": 5.4, "Ru": 19.4, "B": 8.2}}, "structure": {"cell": {"a": 9.625, "c": 3.126}, "sites": [["Y", "4g", 0.1757, 0.6757, 0], ["Mg", "2a", 0, 0, 0], ["Ru", "2c", 0, 0.5, 0.5], ["Ru", "8j", 0.0705, 0.2236, 0.5], ["B", "4g", 0.3764, 0.8764, 0]], "relaxed_in": "r²SCAN", "starting_structure": "a calculated one from the Alexandria database"}, "ground_state": {"method": "r²SCAN", "program": "our DFT code", "energy_above_hull_meV_per_atom": 94, "magnetic_order": "none"}, "run_times": {"this_property": ["Our DFT code, r²SCAN single point with Bader charges (20 atoms, 324 k-points): 26 s on 16 vCPUs (Intel Xeon)."]}}